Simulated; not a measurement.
{"material": "amorphous SiO₂/largely crystalline HfO₂ with an oxide layer of 50% Nb and 50% Sc, at 10.9×10¹⁴ cations/cm²", "family": "thinner and thicker dipole layers between amorphous silica and largely crystalline hafnia", "design": {"dopant": "Nb", "codopant": "Sc", "share": 50, "cations": 12}, "added_cations_1e14_per_cm2": {"Nb": 5.44, "Sc": 5.44}, "method": "Learned potentials made this structure. NEP89 quenched the two films, and PET-MAD relaxed them, and then, with every mass set to 25 u, melted the middle of the stack at 5000 K, held it at 3200 K for 4.5 ps, cooled it to 1400 K in 9 ps and then to 100 K, and relaxed it. r²SCAN at 500 eV (PAW, Γ point, dipole correction) then relaxed it for up to 12 steps, towards 0.12 eV/Å. Atoms tagged 0 stayed where the potentials put them, and those tagged 2 moved as one body. The undoped stacks' and crystalline oxides' values were calculated beforehand in the DFT code, with the same PAW files. A threshold shift is the vacuum step of a blank, which is the same stack with a layer of HfO₂, less this stack's. The blank's layer has as many cations as this one. What HSE06 adds to the blank is taken from a blank with eight. No cell was tested for whether bonds still join the silica to the hafnia.", "check_against_measurements": "At this dose the method failed its check. With La, Al and Y, mean shifts from the blank were 0.37 V off, where predicting no shift gives 0.29, though the three came out in the measured order. From the stack with no layer, which wasn't the check's zero, they were 0.20 V off. The measured values were interpolated or scaled from other doses, and the other elements and quantities are unchecked at this one. No measured shift was compared for Nb. Measured with Sc alone, in other stacks: −0.05 V for a whole film of its oxide, with fixed charge taken out (Adachi et al., ECS Transactions 11(4), 157, 2007).", "limits": "There is no silicon channel, gate metal or fixed charge, and the layer was put at the interface by hand. The potentials have no explicit long-range electrostatics. PET-MAD's energies favour large dipoles more than r²SCAN's do, so it probably exaggerates differences between layers. The slab's free faces can set its gap. The melt's height is fixed by an assumed volume for each oxide, which the added thickness mostly repeats.", "note": "This is one small glass. Its step scatters from glass to glass by 0.6 to 1.2 V, depending on the layer, so only the mean of many is a prediction. A state's shares are as the DFT code divides it among the atoms, and another division would give other shares.", "zero_of_the_shifts": "The blank only adds HfO₂ to HfO₂, which should shift nothing, yet its vacuum step lies 0.41 ± 0.05 V from that of the stack with no layer, for an unknown cause. So the zero of these shifts is unsure by about that much, and those from the blank were mostly more negative than the measured ones. This layer's mean shift is negative from the blank and positive from the stack with no layer, so the calculation doesn't show which way it moves a threshold.", "threshold_shift_of_all_cells_V": {"mean": -0.199, "standard_error": 0.065, "cells": 128, "mean_from_the_stack_with_no_layer": 0.211}, "r2SCAN": {"vacuum_step_hafnia_less_silica_eV": -0.54, "slab_gap_eV": 3.107, "highest_filled_state_shares": {"O": 0.95, "Si": 0.0, "Hf": 0.04, "Nb": 0.0, "Sc": 0.0}, "lowest_empty_state_shares": {"O": 0.32, "Si": 0.02, "Hf": 0.03, "Nb": 0.62, "Sc": 0.01}, "threshold_shift_V": -0.918, "largest_force_left_eV_per_angstrom": 0.084, "dopants": {"Nb": {"effective_coordination_number": 4.76, "oxygen_bond_angstrom": 1.936, "share_of_its_oxygens_on_Si": 0.27, "share_of_its_oxygens_on_Hf": 0.6}, "Sc": {"effective_coordination_number": 4.8, "oxygen_bond_angstrom": 2.06, "share_of_its_oxygens_on_Si": 0.43, "share_of_its_oxygens_on_Hf": 0.54}}, "Si_O_Si_bridges": 40, "oxygens_on_one_Si": 17, "O_O_bonds": 0}, "structure_from_the_learned_potentials": {"cell_angstrom": [10.5, 10.5, 31.0], "elements": "O O O O O O O O O Si O O Si Si O Si Si Si O O O O O O O Si O O O O O Si O O O O O O O O O O Si Si Si O Si O O O Si O O O Si Si O O Si Si Si O Si O Si Si O O Si O Si Si O Hf O O O O O O O Hf Hf O O O Hf Hf O Hf O O O Hf Hf O Hf O O O Hf O O O O O O Hf O O O O Hf O O Hf O Hf Hf O O O O Hf O Hf O O O O O Hf O Hf Hf O Hf Hf O Hf O Hf O O O Nb O Nb O O O O O O O O Sc Sc Sc O Sc Sc O O O O O O Nb O O O Nb Nb Nb O O O Sc O", "tags": "100100010010101110101101110110001101111000110010000000101110111110110000222121121221112121122211111112121211212221111122122112111222221221222122111111111111111111111111111111111111", "positions_angstrom": [[2.308, 2.44, 10.575], [7.977, 2.748, 7.102], [0.426, 9.484, 7.685], [4.306, 7.298, 19.544], [2.584, 2.646, 5.975], [4.185, 0.449, 6.436], [9.515, 9.741, 5.498], [2.035, 6.043, 10.27], [2.039, 4.202, 8.001], [7.746, 1.691, 8.298], [7.477, 7.287, 12.475], [6.371, 1.012, 7.841], [3.201, 1.814, 9.363], [0.568, 9.525, 6.058], [6.106, 4.789, 13.314], [5.069, 4.351, 9.488], [8.556, 6.288, 11.895], [9.56, 9.828, 8.472], [5.72, 9.465, 10.988], [1.297, 8.131, 5.561], [8.403, 4.666, 12.337], [4.368, 2.931, 8.971], [8.597, 4.931, 5.861], [5.913, 7.867, 16.62], [7.402, 2.032, 9.839], [1.145, 2.119, 11.673], [0.085, 3.268, 6.473], [8.543, 6.237, 10.299], [4.972, 4.216, 11.114], [8.351, 9.051, 7.717], [9.152, 0.88, 8.302], [5.559, 10.349, 7.094], [0.464, 2.855, 14.867], [1.617, 1.399, 13.052], [2.138, 6.81, 7.737], [4.028, 0.529, 9.965], [10.045, 6.594, 12.484], [8.413, 0.341, 11.917], [0.222, 1.008, 10.937], [9.245, 4.48, 8.445], [2.243, 1.184, 8.127], [7.773, 6.522, 7.812], [7.266, 3.686, 13.081], [2.95, 7.112, 11.137], [9.147, 3.828, 6.936], [1.614, 5.299, 5.678], [0.765, 1.277, 14.458], [8.038, 7.598, 5.475], [1.598, 0.23, 5.725], [6.657, 4.666, 9.072], [1.607, 3.85, 6.483], [4.051, 5.562, 8.995], [10.165, 6.702, 6.841], [6.602, 9.758, 5.954], [9.799, 10.251, 11.353], [1.216, 6.734, 6.402], [10.448, 9.227, 12.403], [3.511, 4.529, 13.488], [4.573, 9.478, 9.825], [2.69, 1.112, 6.558], [4.654, 5.01, 12.514], [1.982, 7.626, 12.304], [4.555, 7.611, 15.696], [3.466, 8.351, 10.207], [0.528, 7.836, 12.962], [8.066, 5.465, 8.992], [6.615, 2.239, 12.69], [8.432, 7.565, 16.306], [8.619, 6.443, 6.439], [5.19, 9.317, 8.326], [2.451, 5.576, 8.749], [8.099, 9.102, 6.105], [5.599, 3.953, 23.707], [4.13, 7.454, 25.095], [2.834, 2.207, 25.47], [1.746, 7.311, 19.526], [5.276, 9.203, 25.52], [9.407, 5.571, 21.087], [0.973, 5.342, 14.423], [8.129, 3.955, 23.517], [5.677, 7.132, 14.43], [6.716, 5.703, 23.998], [1.465, 2.207, 23.995], [1.782, 2.214, 21.859], [9.457, 2.536, 21.212], [0.122, 3.943, 19.358], [1.466, 9.205, 23.992], [8.089, 3.942, 21.458], [0.027, 2.203, 25.521], [2.904, 7.418, 21.262], [4.108, 5.548, 21.459], [2.835, 9.208, 25.467], [2.833, 5.71, 25.469], [4.129, 0.454, 25.097], [2.699, 4.045, 21.286], [7.033, 4.239, 19.782], [0.103, 9.42, 18.851], [7.572, 9.296, 21.754], [3.763, 9.438, 20.888], [3.429, 8.231, 17.223], [7.117, 6.152, 15.547], [2.879, 7.455, 23.51], [9.808, 7.971, 20.176], [5.274, 5.703, 25.52], [1.673, 5.888, 16.789], [8.084, 5.706, 25.474], [3.528, 2.629, 19.988], [3.976, 9.4, 18.856], [0.349, 3.956, 23.708], [2.276, 4.941, 19.46], [0.35, 7.456, 23.707], [0.028, 9.205, 25.52], [9.38, 7.455, 25.1], [8.517, 9.386, 18.148], [6.634, 10.117, 13.562], [9.785, 2.151, 19.16], [7.173, 5.942, 17.633], [10.394, 6.747, 16.217], [4.128, 3.953, 25.098], [8.13, 0.455, 23.516], [6.95, 5.781, 21.895], [8.086, 2.207, 25.475], [8.131, 7.454, 23.516], [2.023, 0.236, 21.2], [1.548, 5.752, 21.792], [6.717, 2.206, 24.0], [7.06, 7.324, 19.762], [9.921, 6.179, 18.142], [9.007, 5.493, 14.941], [2.879, 0.456, 23.511], [5.601, 0.456, 23.708], [9.382, 0.454, 25.099], [0.351, 0.455, 23.704], [1.464, 5.707, 23.994], [3.211, 6.16, 18.124], [5.276, 2.204, 25.525], [6.717, 9.205, 23.997], [8.428, 0.666, 21.469], [5.603, 7.454, 23.707], [9.379, 3.954, 25.102], [8.085, 9.208, 25.473], [8.32, 7.437, 21.362], [2.877, 3.956, 23.514], [0.026, 5.706, 25.522], [0.652, 7.956, 14.571], [3.98, 2.563, 18.177], [8.354, 3.018, 14.12], [10.168, 4.24, 13.835], [7.978, 1.123, 19.578], [4.329, 6.565, 11.922], [3.868, 0.738, 17.911], [6.602, 4.242, 15.938], [9.751, 0.648, 14.234], [1.525, 8.977, 21.939], [4.105, 6.063, 16.101], [7.439, 0.845, 15.838], [7.196, 0.627, 17.88], [5.905, 8.383, 12.874], [2.732, 4.73, 15.347], [0.57, 8.474, 17.104], [5.654, 5.761, 20.196], [6.657, 0.872, 11.189], [3.703, 8.597, 14.742], [9.581, 9.373, 10.008], [0.338, 3.453, 12.174], [1.629, 0.437, 15.464], [3.058, 3.345, 16.772], [2.006, 10.112, 19.259], [0.306, 5.792, 19.711], [5.89, 2.314, 17.905], [8.469, 2.991, 17.776], [6.007, 9.579, 18.454], [7.284, 8.017, 17.992], [7.873, 0.938, 14.114], [6.911, 3.994, 17.787], [10.387, 0.273, 20.622], [10.4, 0.751, 17.995], [4.799, 4.723, 18.487], [2.022, 9.092, 15.781], [7.033, 2.182, 21.937]]}, "structure_after_r2SCAN": {"cell_angstrom": [10.5, 10.5, 31.0], "elements": "O O O O O O O O O Si O O Si Si O Si Si Si O O O O O O O Si O O O O O Si O O O O O O O O O O Si Si Si O Si O O O Si O O O Si Si O O Si Si Si O Si O Si Si O O Si O Si Si O Hf O O O O O O O Hf Hf O O O Hf Hf O Hf O O O Hf Hf O Hf O O O Hf O O O O O O Hf O O O O Hf O O Hf O Hf Hf O O O O Hf O Hf O O O O O Hf O Hf Hf O Hf Hf O Hf O Hf O O O Nb O Nb O O O O O O O O Sc Sc Sc O Sc Sc O O O O O O Nb O O O Nb Nb Nb O O O Sc O", "tags": "100100010010101110101101110110001101111000110010000000101110111110110000222121121221112121122211111112121211212221111122122112111222221221222122111111111111111111111111111111111111", "positions_angstrom": [[2.392, 2.589, 10.482], [7.977, 2.748, 7.102], [0.426, 9.484, 7.685], [4.472, 7.523, 19.345], [2.584, 2.646, 5.975], [4.185, 0.449, 6.436], [9.515, 9.741, 5.498], [2.031, 6.062, 10.258], [2.039, 4.202, 8.001], [7.746, 1.691, 8.298], [7.586, 7.505, 12.508], [6.371, 1.012, 7.841], [3.236, 1.842, 9.315], [0.568, 9.525, 6.058], [6.239, 4.911, 13.104], [5.07, 4.324, 9.442], [8.626, 6.5, 11.876], [9.56, 9.828, 8.472], [5.743, 9.55, 10.991], [1.297, 8.131, 5.561], [8.583, 4.902, 12.428], [4.401, 2.924, 8.842], [8.597, 4.931, 5.861], [6.051, 7.865, 16.573], [7.413, 2.014, 9.841], [1.222, 2.258, 11.561], [0.085, 3.268, 6.473], [8.5, 6.281, 10.292], [4.953, 4.107, 11.047], [8.351, 9.051, 7.717], [9.152, 0.88, 8.302], [5.559, 10.349, 7.094], [0.798, 3.158, 14.782], [1.761, 1.578, 12.93], [2.138, 6.81, 7.737], [3.993, 0.537, 9.945], [10.144, 6.852, 12.349], [8.619, 0.484, 11.942], [0.362, 1.11, 10.799], [9.245, 4.48, 8.445], [2.243, 1.184, 8.127], [7.773, 6.522, 7.812], [7.447, 3.852, 13.081], [3.018, 7.099, 11.089], [9.147, 3.828, 6.936], [1.614, 5.299, 5.678], [1.01, 1.554, 14.39], [8.038, 7.598, 5.475], [1.598, 0.23, 5.725], [6.657, 4.666, 9.072], [1.607, 3.85, 6.483], [4.051, 5.562, 8.995], [10.165, 6.702, 6.841], [6.602, 9.758, 5.954], [9.959, 10.375, 11.302], [1.216, 6.734, 6.402], [10.693, 9.441, 12.369], [3.711, 4.38, 13.494], [4.6, 9.514, 9.827], [2.69, 1.112, 6.558], [4.727, 4.946, 12.432], [2.127, 7.743, 12.243], [4.704, 7.738, 15.591], [3.555, 8.324, 10.156], [0.687, 8.003, 12.887], [8.066, 5.465, 8.992], [6.852, 2.396, 12.667], [8.59, 7.939, 16.093], [8.619, 6.443, 6.439], [5.19, 9.317, 8.326], [2.451, 5.576, 8.749], [8.099, 9.102, 6.105], [5.81, 4.26, 23.563], [4.34, 7.76, 24.951], [3.044, 2.513, 25.326], [1.955, 7.557, 19.379], [5.487, 9.51, 25.376], [9.6, 5.912, 21.029], [1.325, 5.536, 13.94], [8.34, 4.262, 23.373], [5.829, 7.22, 14.36], [6.926, 6.01, 23.854], [1.676, 2.513, 23.851], [1.984, 2.519, 21.695], [9.66, 2.862, 21.016], [0.115, 4.384, 19.092], [1.677, 9.512, 23.848], [8.281, 4.256, 21.307], [0.238, 2.51, 25.377], [3.118, 7.708, 21.122], [4.302, 5.872, 21.317], [3.045, 9.515, 25.323], [3.044, 6.016, 25.324], [4.34, 0.76, 24.953], [2.932, 4.334, 21.173], [7.246, 4.514, 19.602], [0.293, 9.719, 18.732], [7.712, 9.62, 21.613], [3.989, 9.67, 20.712], [3.616, 8.432, 17.002], [7.387, 6.41, 15.388], [3.09, 7.762, 23.366], [10.031, 8.372, 20.21], [5.485, 6.009, 25.376], [1.686, 6.022, 16.661], [8.294, 6.013, 25.33], [3.896, 2.968, 19.955], [4.157, 9.598, 18.694], [0.56, 4.263, 23.564], [2.402, 5.139, 19.342], [0.561, 7.762, 23.563], [0.238, 9.512, 25.376], [9.591, 7.762, 24.956], [8.708, 9.657, 18.028], [6.733, 10.386, 13.388], [9.954, 2.474, 18.976], [7.583, 6.16, 17.466], [10.551, 7.126, 16.241], [4.339, 4.259, 24.954], [8.34, 0.762, 23.372], [7.122, 6.069, 21.739], [8.296, 2.514, 25.331], [8.342, 7.761, 23.372], [2.217, 0.528, 21.044], [1.732, 6.057, 21.634], [6.927, 2.512, 23.856], [7.28, 7.576, 19.596], [10.034, 6.818, 18.164], [9.357, 5.745, 14.92], [3.09, 0.762, 23.367], [5.812, 0.762, 23.564], [9.593, 0.76, 24.955], [0.561, 0.762, 23.56], [1.675, 6.013, 23.85], [3.33, 6.326, 17.963], [5.487, 2.511, 25.381], [6.928, 9.511, 23.853], [8.637, 0.979, 21.324], [5.814, 7.761, 23.563], [9.59, 4.261, 24.958], [8.296, 9.514, 25.329], [8.484, 7.775, 21.242], [3.087, 4.262, 23.369], [0.237, 6.012, 25.378], [0.859, 8.132, 14.489], [4.226, 2.83, 18.12], [8.538, 3.196, 14.127], [10.405, 4.504, 13.712], [8.187, 1.404, 19.421], [4.334, 6.465, 11.858], [4.103, 1.002, 17.893], [6.765, 4.544, 15.761], [9.991, 0.931, 14.236], [1.756, 9.28, 21.795], [4.083, 6.236, 15.912], [7.601, 0.946, 15.71], [7.359, 0.857, 17.747], [5.939, 8.631, 12.944], [2.785, 4.792, 15.226], [0.852, 8.848, 16.957], [5.844, 6.041, 20.024], [6.757, 0.896, 11.299], [4.039, 8.827, 14.556], [9.62, 9.425, 10.023], [0.363, 3.552, 12.043], [1.932, 0.717, 15.357], [3.192, 3.593, 16.804], [2.208, 10.355, 19.121], [0.468, 6.132, 19.66], [6.106, 2.582, 17.726], [8.658, 3.218, 17.535], [6.182, 9.775, 18.213], [7.513, 8.247, 17.828], [8.114, 1.161, 14.024], [7.141, 4.263, 17.61], [10.608, 0.596, 20.482], [10.611, 1.048, 17.87], [5.011, 5.011, 18.315], [2.269, 9.342, 15.566], [7.256, 2.49, 21.782]]}, "run_times": ["melt and quench of 2 cells with the learned potential PET-MAD, 64 runs (180 atoms): 2,268 to 5,567 s each on 4 vCPUs (AMD EPYC, Intel Xeon).", "r²SCAN relaxation, 128 runs (180 atoms): 93 to 1,139 s each on 16 vCPUs (AMD EPYC, Intel Xeon).", "HSE06 single point, 4 runs (180 atoms): 490 to 1,133 s each on 16 vCPUs (AMD EPYC, Intel Xeon)."]}